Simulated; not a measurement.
{"formula": "Pd2SnTe3", "space_group": "P-3m1", "property": "Bader charges", "method": {"name": "r²SCAN+rVV10, with Bader's analysis of the density", "program": "our DFT code", "known_error": "In our tests on over 100 crystals, our DFT code's and VASP's mean charges of an element differed by 0.01 e in the median, and by about 0.3 e at most, in perchlorates, where our DFT code's match a calculation with all the electrons."}, "notes": ["Sites are numbered by element in the order of the structure's list, and are given only where an element's atoms differ by 0.05 e or more.", "A Bader charge is not an oxidation state: in a salt it's usually smaller, and in an alloy it also counts how the atoms share the space.", "Our own script averages the atoms' charges, and gives any maximum of the density on a bond between two like atoms of a non-metal or metalloid to those atoms.", "Electrons between the atoms, as in an electride, count as an atom's unless the density has a maximum there.", "The values leave out spin–orbit coupling."], "structure": {"cell": {"a": 7.997, "c": 5.258}, "sites": [["Pd", "1a", 0, 0, 0], ["Pd", "3e", 0.5, 0, 0], ["Sn", "2d", "1/3", "2/3", 0.2995], ["Te", "6i", 0.1715, 0.8285, 0.7357]], "relaxed_in": "r²SCAN+rVV10", "starting_structure": "a calculated one from the Alexandria database"}, "values": {"mean_charges_e": {"Pd": -0.3, "Sn": 0.65, "Te": -0.02}, "charges_of_unlike_sites_e": {"Pd1": -0.12, "Pd2": -0.35}, "mean_basin_volumes_Å3": {"Pd": 19.1, "Sn": 23.3, "Te": 28.0}}, "ground_state": {"method": "r²SCAN+rVV10", "program": "our DFT code", "energy_above_hull_meV_per_atom": 53, "magnetic_order": "none"}, "run_times": {"this_property": ["Our DFT code, r²SCAN+rVV10 single point with Bader charges (12 atoms, 480 k-points): 20 s on 16 vCPUs (AMD EPYC)."]}}